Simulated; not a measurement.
{"formula": "KF·2H2O", "space_group": "Pmc2_1", "property": "effective masses", "method": {"name": "r²SCAN+rVV10 without spin–orbit coupling or phonons, as the bare bands' conductivity masses, averaged over each edge's carriers at 300 K", "program": "The DFT code and BoltzTraP2 26.3.1", "known_error": "We have no test on bands as narrow as its holes', whose masses depend strongly on the functional, and whose real carriers often hop as small polarons, while in our tests the electrons' masses of 12 semiconductors were 8% off HSE06's."}, "notes": ["The layers lie in the ac plane.", "A carrier's mass is the harmonic mean over directions.", "The distance to the next band is the least at one k-point, among the states within 0.1 eV of the edge.", "Coordinates of k are in the reciprocal axes of the conventional cell.", "The remaining notes are on the crystal's structure and ground state.", "The gap in r²SCAN+rVV10 is typically 20 to 30% too narrow, by our tests."], "structure": {"cell": {"a": 4.054, "b": 5.099, "c": 8.654}, "sites": [["K", "2a", 0, 0.1093, 0], ["O", "2a", 0, 0.3009, 0.2903], ["O", "2b", 0.5, 0.2068, 0.6048], ["H", "2b", 0.5, 0.2739, 0.7106], ["H", "2b", 0.5, 0.3621, 0.5386], ["H", "4c", 0.1906, 0.4054, 0.3228], ["F", "2b", 0.5, 0.4028, 0.893]], "relaxed_in": "r²SCAN+rVV10", "starting_structure": "a calculated one from the Materials Project"}, "values": {"electron_mass_mₑ": 0.57, "electron_masses_by_direction_mₑ": {"along c": 0.56, "along a": 0.57, "along b": 0.57}, "electron_mass_within_layers_mₑ": 0.57, "electron_density_of_states_mass_mₑ": 0.56, "effective_density_of_conduction_states_at_300_K_per_cm3": 1.1e+19, "conduction_bottom_at": "Γ", "distance_to_the_next_conduction_band_eV": 1.83, "hole_mass_mₑ": 6.9, "hole_masses_by_direction_mₑ": {"along c": 3.9, "along b": 11, "along a": 11}, "hole_mass_within_layers_mₑ": 5.8, "hole_density_of_states_mass_mₑ": 7.1, "effective_density_of_valence_states_at_300_K_per_cm3": 4.7e+20, "valence_top_at": "zone-boundary point k = (0.5, 0.5, 0)", "distance_to_the_next_valence_band_eV": 0.11}, "ground_state": {"method": "r²SCAN+rVV10", "program": "dft", "energy_above_hull_meV_per_atom": 0, "magnetic_order": "none"}, "run_times": {"this_property": ["r²SCAN+rVV10 single point with band energies, 5 runs (16 atoms, 48 k-points): from 7 s (bands at 60 k-points) to 10 s (bands at 320 k-points) on 16 vCPUs (AMD EPYC), summing to 43 s.", "r²SCAN+rVV10 single point with band energies (16 atoms, 48 k-points, bands at 9 k-points): 9 s on 4 vCPUs (AMD EPYC).", "BoltzTraP2, band interpolation and Boltzmann transport (16 atoms, 5 bands, 488 irreducible k-points): 22 s on 4 vCPUs (AMD EPYC).", "Together these used 14 vCPU-minutes."]}}